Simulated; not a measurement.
{"material": "amorphous Si₀.₈Ga₀.₂O₁.₉ on InAs", "family": "amorphous insulators on silicon, germanium and other cubic channels", "design": {"channel": "InAs", "host": "Si", "guest": "Ga", "share": 0.2, "nitrogen": 0}, "what": "one periodic stack of amorphous Si₀.₈Ga₀.₂O₁.₉ and InAs(001), with two interfaces", "formula": "Ga12In48As40O126Si48", "method": "A stack is periodic, with two abrupt interfaces on InAs(001), and has no native oxide, interlayer, hydrogen or fixed charge. Both of the channel's faces end in In. The insulator has just enough extra anions to take the electrons of the faces' cut bonds. The insulator was melted and quenched between the faces by the learned potential PET-MAD, with every mass set to 25 u, under restraints that keep the channel whole, its back bonds free of anions, the anions apart and the film unpolarised. Then r²SCAN relaxed it for up to about eight steps at one k-point, with the channel's inner planes held, and lined up the two sides by the potentials at their atoms. The insulator's edges are medians over 6 cells of the glass alone, which PET-MAD quenched and r²SCAN relaxed. They are from PBE0 with 1/ε∞ of exact exchange, in one snapshot of PET-MAD's zero-point and 300 K vibrations. The channel's edges are HSE06's at r²SCAN's lattice, with the valence edge raised as spin–orbit coupling raises r²SCAN's. The code is our DFT code, but for the channel's lattice and spin–orbit shift and the glass's ε∞, which are VASP's.", "check_against_measurements": {"summary": "This method failed its check, against internal photoemission from one group on 12 channels and photoemission from seven groups on silicon. Between channels, a change in the insulator's conduction edge over the channel's valence edge was 0.68 eV off (root mean square), where 0.5 was allowed and predicting no change gives 0.70. A change of insulator was 0.69 eV off for electrons, against 0.64, and 0.87 for holes, against 0.92. Without silica, both were about twice as far off as predicting no change. Against internal photoemission, the conduction edges of insulators other than silica lay 0.5 eV too low on silicon, on average, and 0.5 eV too high on germanium. Barriers for holes were 0.7 eV too high on average, and Al₂O₃'s and HfO₂'s on silicon 0.9 to 2.3 eV too high. Nine of the alloy channels weren't compared, SiGe among them. The channel's gap, which the barrier for electrons subtracts, is unchecked, as are the density, the permittivity and the bonds.", "properties": {}}, "caveats": ["The potential feels no long-range field, and it sets where the ions near the interface end up, and so the interface's dipole. Melting eight pairs again in r²SCAN moved their mean barriers by up to 0.7 eV, and the standard errors leave that out.", "A stack has a gap if r²SCAN gives it over 0.3 eV at its one k-point. The others are averaged in, and the mean is unsound if they are the majority.", "By our own rule, a cell is partly crystallised if its cations' strongest Bragg peak is over half a perfect crystal's. Glassy ones have 0.15 to 0.4 of it, and some lie between.", "The hybrid's gaps of these glasses can miss those of real films by about 2 eV either way. Silica's is 9.9 eV against a measured 8.9 (Afanas'ev and Stesmans, 2000)."], "this_stack": {"electron_barrier_ev": 3.639, "hole_barrier_ev": 4.343, "r2scan_gap_at_one_k_point_ev": 1.109}, "mean_of_all_stacks": {"electron_barrier_ev": 4.31, "hole_barrier_ev": 3.673, "percent_with_a_gap": 90.0}, "partly_crystallised": false, "strongest_bragg_peak_of_the_cations": 0.148, "mean_atom_of_the_channel_faces": {"bonds_to_insulator_anions": 1.938, "bonds_to_insulator_cations": 0.25, "bonds_along_the_face": 0.0, "share_with_under_four_bonds": 0.125}, "largest_force_left_ev_angstrom": 0.081, "quench_ps": 13.8, "structure_from_learned_potential": {"lattice_angstrom": [[12.219, 0.0, 0.0], [0.0, 12.219, 0.0], [0.0, 0.0, 35.387]], "sites_fractional": [["In", 0.0178, 0.0397, 0.4362], ["In", 0.2516, 0.2282, 0.4357], ["In", 0.9771, 0.472, 0.4164], ["In", 0.249, 0.7714, 0.4325], ["In", 0.4608, 0.9611, 0.4214], ["In", 0.7519, 0.2611, 0.4253], ["In", 0.5079, 0.5097, 0.4268], ["In", 0.7344, 0.7309, 0.427], ["As", 0.1358, 0.3579, 0.3875], ["As", 0.3803, 0.1301, 0.3876], ["As", 0.1161, 0.8848, 0.39], ["As", 0.3652, 0.6268, 0.3904], ["As", 0.628, 0.3844, 0.383], ["As", 0.8728, 0.1205, 0.3891], ["As", 0.618, 0.8646, 0.3858], ["As", 0.8721, 0.6253, 0.3835], ["In", 0.9975, 0.244, 0.3446], ["In", 0.2468, 0.9986, 0.3457], ["In", 0.0054, 0.7559, 0.3451], ["In", 0.2504, 0.4971, 0.3454], ["In", 0.5044, 0.2543, 0.3437], ["In", 0.7482, 0.9954, 0.3456], ["In", 0.4911, 0.7413, 0.3438], ["In", 0.7513, 0.5019, 0.3411], ["As", 0.125, 0.125, 0.3021], ["As", 0.375, 0.375, 0.3021], ["As", 0.125, 0.625, 0.3021], ["As", 0.375, 0.875, 0.3021], ["As", 0.625, 0.125, 0.3021], ["As", 0.875, 0.375, 0.3021], ["As", 0.625, 0.625, 0.3021], ["As", 0.875, 0.875, 0.3021], ["In", 0.0, 0.0, 0.259], ["In", 0.25, 0.25, 0.259], ["In", 0.0, 0.5, 0.259], ["In", 0.25, 0.75, 0.259], ["In", 0.5, 0.0, 0.259], ["In", 0.75, 0.25, 0.259], ["In", 0.5, 0.5, 0.259], ["In", 0.75, 0.75, 0.259], ["As", 0.125, 0.375, 0.2158], ["As", 0.375, 0.125, 0.2158], ["As", 0.125, 0.875, 0.2158], ["As", 0.375, 0.625, 0.2158], ["As", 0.625, 0.375, 0.2158], ["As", 0.875, 0.125, 0.2158], ["As", 0.625, 0.875, 0.2158], ["As", 0.875, 0.625, 0.2158], ["In", 0.0, 0.25, 0.1726], ["In", 0.25, 0.0, 0.1726], ["In", 0.0, 0.75, 0.1726], ["In", 0.25, 0.5, 0.1726], ["In", 0.5, 0.25, 0.1726], ["In", 0.75, 0.0, 0.1726], ["In", 0.5, 0.75, 0.1726], ["In", 0.75, 0.5, 0.1726], ["As", 0.125, 0.125, 0.1295], ["As", 0.375, 0.375, 0.1295], ["As", 0.125, 0.625, 0.1295], ["As", 0.375, 0.875, 0.1295], ["As", 0.625, 0.125, 0.1295], ["As", 0.875, 0.375, 0.1295], ["As", 0.625, 0.625, 0.1295], ["As", 0.875, 0.875, 0.1295], ["In", 0.9969, 0.0075, 0.0851], ["In", 0.2472, 0.2464, 0.0849], ["In", 0.0164, 0.5024, 0.0767], ["In", 0.2493, 0.7515, 0.0839], ["In", 0.4978, 0.001, 0.0861], ["In", 0.7488, 0.257, 0.0882], ["In", 0.4986, 0.5044, 0.087], ["In", 0.7396, 0.7608, 0.0878], ["As", 0.1307, 0.3535, 0.0341], ["As", 0.3846, 0.1345, 0.0421], ["As", 0.1478, 0.909, 0.0433], ["As", 0.3863, 0.6283, 0.0413], ["As", 0.6256, 0.3833, 0.0436], ["As", 0.8745, 0.1436, 0.0428], ["As", 0.6182, 0.8757, 0.0404], ["As", 0.869, 0.6434, 0.0462], ["In", 0.9833, 0.2479, 0.9856], ["In", 0.3046, 0.9996, 0.9916], ["In", 0.0238, 0.7647, 0.015], ["In", 0.2939, 0.4717, 0.001], ["In", 0.5161, 0.2502, 0.9973], ["In", 0.7101, 0.048, 0.0103], ["In", 0.4864, 0.7662, 0.992], ["In", 0.7447, 0.5202, 0.0052], ["O", 0.2611, 0.3141, 0.7377], ["Si", 0.5369, 0.6488, 0.9114], ["Si", 0.1418, 0.5637, 0.7556], ["Si", 0.8694, 0.6739, 0.5357], ["Si", 0.5832, 0.1873, 0.5525], ["O", 0.0178, 0.2024, 0.4763], ["O", 0.7168, 0.7841, 0.8188], ["Si", 0.8056, 0.2528, 0.7501], ["Si", 0.9895, 0.1047, 0.7291], ["O", 0.0817, 0.3354, 0.5371], ["O", 0.2505, 0.1621, 0.6361], ["Si", 0.2991, 0.7113, 0.884], ["Si", 0.2497, 0.6244, 0.5898], ["Si", 0.1063, 0.0499, 0.7972], ["O", 0.4891, 0.1058, 0.8841], ["O", 0.9883, 0.7269, 0.4606], ["Si", 0.6145, 0.8032, 0.6966], ["O", 0.682, 0.3157, 0.6423], ["O", 0.2939, 0.9958, 0.8763], ["O", 0.615, 0.5025, 0.6803], ["O", 0.2311, 0.7084, 0.6242], ["O", 0.5569, 0.7268, 0.5839], ["Ga", 0.9929, 0.0761, 0.5721], ["O", 0.2474, 0.1164, 0.7112], ["O", 0.0937, 0.452, 0.7387], ["Si", 0.5298, 0.8159, 0.618], ["Si", 0.8962, 0.0315, 0.6535], ["Si", 0.2131, 0.9038, 0.8532], ["Si", 0.1889, 0.5214, 0.8381], ["O", 0.9679, 0.0123, 0.6154], ["O", 0.414, 0.0273, 0.8071], ["O", 0.03, 0.8992, 0.9374], ["O", 0.634, 0.2289, 0.8491], ["Si", 0.5223, 0.2287, 0.8735], ["Si", 0.8388, 0.2085, 0.5494], ["O", 0.8094, 0.1334, 0.6504], ["O", 0.6065, 0.5896, 0.5347], ["Si", 0.4595, 0.4058, 0.9259], ["Si", 0.8506, 0.8025, 0.6859], ["O", 0.2521, 0.4024, 0.666], ["O", 0.5403, 0.8751, 0.8538], ["Si", 0.6765, 0.4497, 0.6444], ["O", 0.0123, 0.0711, 0.8282], ["Si", 0.5294, 0.0509, 0.6961], ["O", 0.1995, 0.6561, 0.476], ["O", 0.5229, 0.7108, 0.8032], ["Si", 0.3262, 0.1423, 0.6759], ["O", 0.5559, 0.9366, 0.6008], ["O", 0.3435, 0.4017, 0.904], ["Si", 0.5971, 0.765, 0.8388], ["Si", 0.6763, 0.5553, 0.4969], ["Si", 0.1048, 0.5924, 0.9717], ["O", 0.6229, 0.4967, 0.6056], ["Si", 0.9881, 0.3421, 0.5697], ["O", 0.5246, 0.5167, 0.9166], ["O", 0.8067, 0.1057, 0.8349], ["O", 0.0081, 0.5445, 0.6508], ["O", 0.8193, 0.8559, 0.4499], ["O", 0.5239, 0.1627, 0.5936], ["O", 0.179, 0.0787, 0.455], ["O", 0.0035, 0.5169, 0.9584], ["O", 0.2686, 0.4847, 0.5146], ["Si", 0.0087, 0.7673, 0.7534], ["O", 0.9199, 0.8066, 0.784], ["Si", 0.3256, 0.7423, 0.6545], ["O", 0.2519, 0.2464, 0.496], ["Si", 0.0131, 0.0285, 0.9268], ["O", 0.8023, 0.4942, 0.6427], ["Ga", 0.2342, 0.3539, 0.5323], ["O", 0.0457, 0.0171, 0.7573], ["O", 0.8822, 0.3257, 0.5309], ["Si", 0.9013, 0.4622, 0.9358], ["O", 0.0273, 0.6359, 0.7609], ["Si", 0.3121, 0.3256, 0.868], ["Si", 0.5741, 0.3277, 0.4861], ["O", 0.953, 0.4637, 0.5832], ["O", 0.2725, 0.8063, 0.6902], ["O", 0.3735, 0.5787, 0.585], ["O", 0.6381, 0.2277, 0.466], ["O", 0.6669, 0.4246, 0.4922], ["O", 0.263, 0.5981, 0.8643], ["O", 0.5823, 0.6983, 0.9506], ["Si", 0.0852, 0.7921, 0.9153], ["Si", 0.2762, 0.6157, 0.5117], ["Si", 0.4939, 0.0357, 0.5792], ["O", 0.888, 0.0936, 0.5354], ["Si", 0.4834, 0.7716, 0.7654], ["O", 0.9278, 0.2287, 0.5859], ["Si", 0.8834, 0.5729, 0.6661], ["O", 0.3718, 0.8639, 0.4529], ["Si", 0.2471, 0.1004, 0.9047], ["O", 0.119, 0.0753, 0.9047], ["Ga", 0.4693, 0.6379, 0.5517], ["O", 0.5762, 0.9282, 0.6937], ["Ga", 0.2649, 0.1289, 0.583], ["O", 0.957, 0.7987, 0.7125], ["Si", 0.8492, 0.789, 0.8232], ["O", 0.5366, 0.7207, 0.7236], ["O", 0.8845, 0.6698, 0.8395], ["O", 0.7848, 0.5046, 0.9518], ["O", 0.619, 0.1377, 0.9759], ["O", 0.6249, 0.0559, 0.8011], ["O", 0.4278, 0.2919, 0.8481], ["O", 0.2193, 0.6295, 0.7261], ["O", 0.1861, 0.9549, 0.8122], ["O", 0.1056, 0.606, 0.018], ["O", 0.8806, 0.3533, 0.7627], ["Si", 0.9634, 0.6041, 0.869], ["O", 0.4167, 0.6985, 0.9026], ["O", 0.8067, 0.6699, 0.5755], ["Si", 0.7162, 0.2139, 0.6696], ["O", 0.6081, 0.6766, 0.8732], ["O", 0.8766, 0.9005, 0.8457], ["Si", 0.9212, 0.8327, 0.4782], ["O", 0.2999, 0.8035, 0.8496], ["O", 0.3627, 0.0235, 0.5752], ["O", 0.5553, 0.0613, 0.5379], ["O", 0.1655, 0.5232, 0.597], ["O", 0.6322, 0.6111, 0.457], ["O", 0.5298, 0.2828, 0.5271], ["O", 0.4179, 0.0496, 0.6699], ["O", 0.873, 0.5484, 0.71], ["Si", 0.3293, 0.3639, 0.7019], ["O", 0.7563, 0.2736, 0.7079], ["O", 0.9043, 0.5058, 0.8919], ["O", 0.379, 0.8703, 0.9702], ["O", 0.0604, 0.5431, 0.8453], ["O", 0.8589, 0.7003, 0.6568], ["O", 0.0373, 0.4768, 0.4723], ["O", 0.9948, 0.0928, 0.9655], ["Ga", 0.4865, 0.559, 0.6934], ["O", 0.1028, 0.8688, 0.8736], ["O", 0.3907, 0.2569, 0.6826], ["O", 0.278, 0.2834, 0.5773], ["O", 0.7383, 0.7891, 0.7104], ["O", 0.0724, 0.7199, 0.9601], ["O", 0.8747, 0.3619, 0.4452], ["O", 0.401, 0.6567, 0.5069], ["O", 0.5351, 0.8918, 0.7656], ["O", 0.8371, 0.9151, 0.6621], ["O", 0.534, 0.3018, 0.9123], ["Si", 0.1917, 0.2028, 0.7418], ["O", 0.9163, 0.3319, 0.9419], ["O", 0.3529, 0.7718, 0.7586], ["O", 0.4097, 0.4557, 0.7174], ["O", 0.2189, 0.5457, 0.9564], ["O", 0.9976, 0.9397, 0.4814], ["O", 0.0775, 0.3472, 0.6138], ["O", 0.1828, 0.1547, 0.7844], ["O", 0.2271, 0.3949, 0.8426], ["O", 0.4733, 0.3828, 0.4633], ["Si", 0.2451, 0.7591, 0.7323], ["Ga", 0.9699, 0.3423, 0.4866], ["O", 0.6133, 0.1351, 0.6773], ["O", 0.2099, 0.5525, 0.794], ["O", 0.432, 0.3867, 0.9711], ["O", 0.1346, 0.0985, 0.5533], ["O", 0.9814, 0.0547, 0.6872], ["O", 0.0084, 0.6981, 0.896], ["Ga", 0.0512, 0.62, 0.489], ["O", 0.715, 0.2362, 0.782], ["O", 0.7118, 0.213, 0.5571], ["O", 0.2202, 0.6754, 0.5484], ["Ga", 0.6748, 0.6174, 0.5841], ["O", 0.5014, 0.0838, 0.7391], ["Ga", 0.225, 0.3181, 0.6263], ["O", 0.7991, 0.5991, 0.5039], ["Ga", 0.4478, 0.9904, 0.8562], ["Si", 0.5155, 0.0178, 0.7793], ["Si", 0.6963, 0.1562, 0.8179], ["O", 0.8715, 0.1376, 0.7453], ["Ga", 0.1369, 0.1434, 0.501], ["O", 0.2158, 0.7556, 0.9154], ["Ga", 0.9487, 0.4588, 0.7392], ["O", 0.6059, 0.7666, 0.6518], ["O", 0.2573, 0.2123, 0.8811], ["Si", 0.9036, 0.0292, 0.8513], ["O", 0.9924, 0.6273, 0.5356], ["O", 0.8718, 0.7985, 0.5197], ["Si", 0.0506, 0.4831, 0.6143], ["O", 0.2992, 0.1022, 0.9456], ["O", 0.3977, 0.6383, 0.6652], ["O", 0.1358, 0.8118, 0.7511], ["O", 0.4038, 0.8242, 0.63], ["O", 0.9148, 0.0467, 0.8963], ["O", 0.0662, 0.2139, 0.7264]]}, "structure_after_r2scan": {"lattice_angstrom": [[12.219, 0.0, 0.0], [0.0, 12.219, 0.0], [0.0, 0.0, 35.387]], "sites_fractional": [["In", 0.0131, 0.0334, 0.439], ["In", 0.2483, 0.2245, 0.4396], ["In", 0.9735, 0.4696, 0.4195], ["In", 0.25, 0.7684, 0.436], ["In", 0.4619, 0.9587, 0.4249], ["In", 0.7473, 0.2597, 0.4281], ["In", 0.5047, 0.5058, 0.4294], ["In", 0.7298, 0.7274, 0.4305], ["As", 0.1335, 0.3564, 0.3905], ["As", 0.3787, 0.1279, 0.3905], ["As", 0.116, 0.882, 0.3925], ["As", 0.363, 0.6245, 0.3924], ["As", 0.6257, 0.3833, 0.3847], ["As", 0.8705, 0.1197, 0.3914], ["As", 0.6172, 0.8629, 0.3875], ["As", 0.8699, 0.625, 0.3863], ["In", 0.9962, 0.2429, 0.3459], ["In", 0.2458, 0.9973, 0.347], ["In", 0.0039, 0.7548, 0.3462], ["In", 0.2476, 0.4951, 0.3464], ["In", 0.5018, 0.252, 0.3448], ["In", 0.7474, 0.9948, 0.3463], ["In", 0.49, 0.7403, 0.3449], ["In", 0.7511, 0.5017, 0.3423], ["As", 0.125, 0.125, 0.3021], ["As", 0.375, 0.375, 0.3021], ["As", 0.125, 0.625, 0.3021], ["As", 0.375, 0.875, 0.3021], ["As", 0.625, 0.125, 0.3021], ["As", 0.875, 0.375, 0.3021], ["As", 0.625, 0.625, 0.3021], ["As", 0.875, 0.875, 0.3021], ["In", 0.0, 0.0, 0.259], ["In", 0.25, 0.25, 0.259], ["In", 0.0, 0.5, 0.259], ["In", 0.25, 0.75, 0.259], ["In", 0.5, 0.0, 0.259], ["In", 0.75, 0.25, 0.259], ["In", 0.5, 0.5, 0.259], ["In", 0.75, 0.75, 0.259], ["As", 0.125, 0.375, 0.2158], ["As", 0.375, 0.125, 0.2158], ["As", 0.125, 0.875, 0.2158], ["As", 0.375, 0.625, 0.2158], ["As", 0.625, 0.375, 0.2158], ["As", 0.875, 0.125, 0.2158], ["As", 0.625, 0.875, 0.2158], ["As", 0.875, 0.625, 0.2158], ["In", 0.0, 0.25, 0.1726], ["In", 0.25, 0.0, 0.1726], ["In", 0.0, 0.75, 0.1726], ["In", 0.25, 0.5, 0.1726], ["In", 0.5, 0.25, 0.1726], ["In", 0.75, 0.0, 0.1726], ["In", 0.5, 0.75, 0.1726], ["In", 0.75, 0.5, 0.1726], ["As", 0.125, 0.125, 0.1295], ["As", 0.375, 0.375, 0.1295], ["As", 0.125, 0.625, 0.1295], ["As", 0.375, 0.875, 0.1295], ["As", 0.625, 0.125, 0.1295], ["As", 0.875, 0.375, 0.1295], ["As", 0.625, 0.625, 0.1295], ["As", 0.875, 0.875, 0.1295], ["In", 0.9996, 0.0054, 0.0855], ["In", 0.2495, 0.2447, 0.0864], ["In", 0.014, 0.5079, 0.0725], ["In", 0.247, 0.7519, 0.0843], ["In", 0.4993, 0.9995, 0.0867], ["In", 0.7456, 0.2618, 0.0876], ["In", 0.4996, 0.5023, 0.0864], ["In", 0.7416, 0.7575, 0.0878], ["As", 0.1248, 0.342, 0.0369], ["As", 0.3857, 0.1329, 0.0441], ["As", 0.1477, 0.9064, 0.0423], ["As", 0.3752, 0.62, 0.0418], ["As", 0.6323, 0.3951, 0.0421], ["As", 0.8723, 0.1387, 0.0454], ["As", 0.6166, 0.87, 0.0417], ["As", 0.8497, 0.6393, 0.0407], ["In", 0.9836, 0.2338, 0.9891], ["In", 0.3114, 0.9955, 0.9937], ["In", 0.01, 0.7667, 0.0173], ["In", 0.2843, 0.4561, 0.0032], ["In", 0.5237, 0.2497, 0.0028], ["In", 0.7134, 0.039, 0.012], ["In", 0.482, 0.7543, 0.9961], ["In", 0.7062, 0.5509, 0.9929], ["O", 0.2615, 0.3026, 0.7442], ["Si", 0.537, 0.6255, 0.9161], ["Si", 0.144, 0.5559, 0.7619], ["Si", 0.8621, 0.6727, 0.5404], ["Si", 0.5767, 0.1859, 0.5566], ["O", 0.0061, 0.203, 0.4825], ["O", 0.7183, 0.7692, 0.8258], ["Si", 0.8047, 0.2473, 0.7568], ["Si", 0.9868, 0.0968, 0.7358], ["O", 0.0758, 0.3381, 0.5423], ["O", 0.2467, 0.1576, 0.6403], ["Si", 0.3029, 0.6981, 0.8918], ["Si", 0.2437, 0.6222, 0.5951], ["Si", 0.1075, 0.0356, 0.8026], ["O", 0.4893, 0.0882, 0.891], ["O", 0.9755, 0.7282, 0.4652], ["Si", 0.6109, 0.7982, 0.7015], ["O", 0.6769, 0.3093, 0.6492], ["O", 0.2937, 0.9817, 0.8819], ["O", 0.6118, 0.4978, 0.6854], ["O", 0.2254, 0.7045, 0.6303], ["O", 0.5507, 0.7236, 0.5889], ["Ga", 0.9865, 0.0758, 0.5771], ["O", 0.243, 0.1081, 0.7153], ["O", 0.0954, 0.4425, 0.7468], ["Si", 0.5248, 0.8133, 0.6227], ["Si", 0.8932, 0.0271, 0.6593], ["Si", 0.2158, 0.8886, 0.8587], ["Si", 0.1958, 0.5119, 0.8435], ["O", 0.9653, 0.0151, 0.6212], ["O", 0.4127, 0.0167, 0.814], ["O", 0.0281, 0.8839, 0.9425], ["O", 0.6371, 0.2115, 0.8575], ["Si", 0.5233, 0.2106, 0.8805], ["Si", 0.8316, 0.2083, 0.5542], ["O", 0.8036, 0.1266, 0.6576], ["O", 0.5971, 0.5858, 0.5391], ["Si", 0.4534, 0.3871, 0.9303], ["Si", 0.8474, 0.7953, 0.6907], ["O", 0.2454, 0.3931, 0.6726], ["O", 0.5418, 0.8605, 0.8607], ["Si", 0.6744, 0.4433, 0.65], ["O", 0.0152, 0.0569, 0.8345], ["Si", 0.5225, 0.0445, 0.7018], ["O", 0.1903, 0.6585, 0.4812], ["O", 0.5226, 0.7003, 0.8084], ["Si", 0.3212, 0.1356, 0.6798], ["O", 0.5484, 0.9351, 0.6058], ["O", 0.3357, 0.3773, 0.9101], ["Si", 0.5968, 0.7516, 0.844], ["Si", 0.668, 0.5544, 0.5009], ["Si", 0.085, 0.5789, 0.9783], ["O", 0.6235, 0.4912, 0.611], ["Si", 0.979, 0.3433, 0.5733], ["O", 0.5184, 0.4949, 0.9168], ["O", 0.8063, 0.0882, 0.8398], ["O", 0.0061, 0.5392, 0.6571], ["O", 0.8021, 0.8533, 0.4574], ["O", 0.5173, 0.1617, 0.5979], ["O", 0.1698, 0.0795, 0.4597], ["O", 0.9698, 0.5184, 0.9692], ["O", 0.2623, 0.4864, 0.5204], ["Si", 0.0066, 0.7566, 0.7581], ["O", 0.9174, 0.7945, 0.7888], ["Si", 0.3218, 0.7369, 0.6599], ["O", 0.2442, 0.246, 0.5006], ["Si", 0.0115, 0.0134, 0.932], ["O", 0.8016, 0.4823, 0.6504], ["Ga", 0.2276, 0.3539, 0.5367], ["O", 0.0425, 0.0061, 0.7634], ["O", 0.8757, 0.3265, 0.5359], ["Si", 0.8948, 0.4451, 0.9398], ["O", 0.0278, 0.626, 0.7669], ["Si", 0.3111, 0.3084, 0.8716], ["Si", 0.5702, 0.326, 0.4898], ["O", 0.9483, 0.4632, 0.5893], ["O", 0.2716, 0.8004, 0.6963], ["O", 0.3686, 0.5801, 0.5905], ["O", 0.6364, 0.2268, 0.4702], ["O", 0.6616, 0.4234, 0.4974], ["O", 0.2699, 0.5841, 0.8717], ["O", 0.5886, 0.6564, 0.9586], ["Si", 0.0873, 0.7771, 0.9211], ["Si", 0.2662, 0.6174, 0.5168], ["Si", 0.4881, 0.0344, 0.5836], ["O", 0.8782, 0.0912, 0.5417], ["Si", 0.4821, 0.7634, 0.7708], ["O", 0.9205, 0.2301, 0.5907], ["Si", 0.8812, 0.5654, 0.6722], ["O", 0.3693, 0.8646, 0.4567], ["Si", 0.2456, 0.0889, 0.9082], ["O", 0.1191, 0.0599, 0.9114], ["Ga", 0.4613, 0.6379, 0.5558], ["O", 0.572, 0.923, 0.7003], ["Ga", 0.2586, 0.128, 0.5865], ["O", 0.9538, 0.788, 0.7175], ["Si", 0.8509, 0.7752, 0.8285], ["O", 0.5346, 0.7159, 0.729], ["O", 0.8892, 0.6568, 0.8447], ["O", 0.7681, 0.4606, 0.9515], ["O", 0.6193, 0.1329, 0.9805], ["O", 0.6223, 0.0503, 0.8055], ["O", 0.4305, 0.2749, 0.8547], ["O", 0.2192, 0.6213, 0.7317], ["O", 0.1859, 0.9386, 0.8177], ["O", 0.0925, 0.601, 0.0246], ["O", 0.8793, 0.3494, 0.768], ["Si", 0.9681, 0.5904, 0.8738], ["O", 0.4187, 0.6853, 0.9135], ["O", 0.7996, 0.6653, 0.5803], ["Si", 0.7109, 0.2075, 0.6764], ["O", 0.606, 0.6627, 0.879], ["O", 0.8804, 0.885, 0.8517], ["Si", 0.9091, 0.8335, 0.4835], ["O", 0.3054, 0.7894, 0.8572], ["O", 0.3569, 0.0221, 0.5799], ["O", 0.5507, 0.0592, 0.5426], ["O", 0.1623, 0.5193, 0.6032], ["O", 0.6239, 0.6087, 0.4612], ["O", 0.5239, 0.2802, 0.5306], ["O", 0.4131, 0.0425, 0.6749], ["O", 0.8743, 0.545, 0.7166], ["Si", 0.3249, 0.3546, 0.7076], ["O", 0.7509, 0.2645, 0.7152], ["O", 0.9073, 0.495, 0.8971], ["O", 0.3935, 0.8703, 0.9719], ["O", 0.067, 0.5295, 0.8513], ["O", 0.8523, 0.6915, 0.6622], ["O", 0.0303, 0.477, 0.4762], ["O", 0.9906, 0.0754, 0.9711], ["Ga", 0.4808, 0.5489, 0.6976], ["O", 0.1071, 0.8522, 0.8796], ["O", 0.3867, 0.2488, 0.6879], ["O", 0.2708, 0.2823, 0.5819], ["O", 0.7351, 0.7849, 0.7153], ["O", 0.0699, 0.7079, 0.9657], ["O", 0.8671, 0.3637, 0.4489], ["O", 0.3902, 0.6612, 0.512], ["O", 0.5335, 0.8835, 0.7726], ["O", 0.8377, 0.9082, 0.6671], ["O", 0.5297, 0.2824, 0.9198], ["Si", 0.1914, 0.1916, 0.7475], ["O", 0.9358, 0.3203, 0.9436], ["O", 0.3509, 0.764, 0.7649], ["O", 0.405, 0.4475, 0.7227], ["O", 0.1901, 0.5198, 0.9611], ["O", 0.9847, 0.9414, 0.4856], ["O", 0.0721, 0.3434, 0.6202], ["O", 0.1856, 0.139, 0.7898], ["O", 0.2345, 0.385, 0.8457], ["O", 0.4695, 0.3813, 0.4669], ["Si", 0.2442, 0.751, 0.7379], ["Ga", 0.9612, 0.3438, 0.4901], ["O", 0.6069, 0.1303, 0.6843], ["O", 0.2145, 0.5509, 0.8001], ["O", 0.429, 0.3823, 0.9759], ["O", 0.1272, 0.099, 0.5578], ["O", 0.976, 0.0488, 0.6939], ["O", 0.0127, 0.6824, 0.9015], ["Ga", 0.0413, 0.6209, 0.4924], ["O", 0.718, 0.2319, 0.7903], ["O", 0.705, 0.2139, 0.5624], ["O", 0.2113, 0.6746, 0.5544], ["Ga", 0.6672, 0.6128, 0.5878], ["O", 0.4916, 0.0747, 0.745], ["Ga", 0.2188, 0.3141, 0.6312], ["O", 0.7892, 0.6015, 0.5084], ["Ga", 0.4488, 0.9754, 0.862], ["Si", 0.5117, 0.01, 0.7849], ["Si", 0.6971, 0.1451, 0.824], ["O", 0.8706, 0.1318, 0.7531], ["Ga", 0.1273, 0.1454, 0.5051], ["O", 0.2189, 0.7418, 0.9231], ["Ga", 0.9502, 0.4551, 0.7456], ["O", 0.6012, 0.7649, 0.6567], ["O", 0.2495, 0.1958, 0.8816], ["Si", 0.9047, 0.0148, 0.8564], ["O", 0.9839, 0.6232, 0.5395], ["O", 0.8674, 0.7987, 0.526], ["Si", 0.0471, 0.4779, 0.6201], ["O", 0.3012, 0.1, 0.9485], ["O", 0.3933, 0.633, 0.6709], ["O", 0.1335, 0.802, 0.7565], ["O", 0.3995, 0.8195, 0.6357], ["O", 0.9141, 0.033, 0.9015], ["O", 0.0645, 0.2051, 0.7341]]}, "definitions": "The barrier for holes is the channel's valence edge less the insulator's, and that for electrons is the insulator's conduction edge less the channel's. By our own rule, the glass's valence edge passes over one filled level for every 20 anions, which in oxides usually puts it 0.2 to 0.7 eV under the highest, and with nitrogen can put it further. Its conduction edge passes over up to as many empty levels that are spread over fewer than ten atoms.", "run_times": ["r²SCAN and HSE06 on the channel's crystal in our DFT code (8 atoms): 52 s on 16 vCPUs (AMD EPYC).", "melt, quench and vibrations of the glass with PET-MAD, 6 runs (116 atoms): 928 to 2,333 s each on 4 vCPUs (AMD EPYC, Intel Xeon).", "r²SCAN relaxation of the glass in our DFT code, 6 runs (116 atoms): 116 to 770 s each on 16 vCPUs (AMD EPYC, Intel Xeon).", "levels of the glass in our DFT code, once with HSE06 and twice with dielectric-dependent PBE0, 6 runs (116 atoms): 387 to 1,150 s each on 16 vCPUs (AMD EPYC, Intel Xeon).", "melt and quench of the insulator on the channel with PET-MAD, 10 runs (274 atoms): 625 to 1,544 s each on 16 vCPUs (AMD EPYC, Intel Xeon).", "r²SCAN relaxation of the stack in our DFT code, 10 runs (274 atoms): 348 to 526 s each on 16 vCPUs (AMD EPYC, Intel Xeon)."]}